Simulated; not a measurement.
{"formula": "Zn4TeSe3", "space_group": "R3m", "property": "point defect", "of": {"defect": "Li on Zn's site", "site": ["Zn", "3a", 0, 0, 0.7469]}, "method": {"name": "r²SCAN+rVV10 supercell at one k-point, searched from several starting structures in PBEsol, corrected for its size, and set against HSE06's band edges", "program": "VASP 6.6.1, with our DFT code for the band edges and the permittivity, and pydefect 0.10.1 for the correction", "known_error": "Twenty-four acceptors' levels were 0.26 eV from measured ones on average, and mostly too deep; formation energies were 0.5 eV off for Schottky and Frenkel pairs, nearly all in halides, and a like calculation of neutral oxygen vacancies was 0.8 eV off."}, "notes": ["Charges from +1 to −1 were calculated, in a supercell of 56 atoms whose images lie 10.8 Å apart. There, at one mean-value k-point, away from Γ, VASP relaxed eight defect structures with PBEsol, and then, with r²SCAN+rVV10, the best at each charge that the defect held. A relaxation stops, often at its first step in the second functional, once it is predicted to gain under 4 meV more in the first or 8 meV in the second, and that gain is counted. One that runs out of steps may have up to 50 meV left. The size correction (after Kumagai and Oba) uses a static permittivity of 9.6 to 9.8 by axis. Of three sites it is on the one that is lowest at a charge of −1, by 0.01 and 0.38 eV in PBEsol. Its other charges were started only there, and on another site its levels may differ. Of the four sites that Zn has, only three were calculated.", "Only the nearest neighbours are listed, so longer bonds may be left out.", "The remaining notes are on the crystal's structure and ground state.", "Without spin–orbit coupling, a narrow gap in r²SCAN+rVV10 of a compound of Sb, Te, Hg or Tl can be too wide as well as too narrow.", "With spin–orbit coupling a gap in r²SCAN+rVV10 is usually too narrow, so it needn't be nearer the real one than the gap without."], "structure": {"cell": {"a": 4.07, "c": 39.843}, "sites": [["Zn", "3a", 0, 0, 0], ["Zn", "3a", 0, 0, 0.2418], ["Zn", "3a", 0, 0, 0.4943], ["Zn", "3a", 0, 0, 0.7469], ["Te", "3a", 0, 0, 0.3077], ["Se", "3a", 0, 0, 0.061], ["Se", "3a", 0, 0, 0.5557], ["Se", "3a", 0, 0, 0.8083]], "relaxed_in": "r²SCAN+rVV10", "starting_structure": "a calculated one from the Alexandria database"}, "values": {"host_band_gap_eV": 1.52, "stable_charges": [0, -1], "transition_levels": [{"charges": "0/-1", "above_valence_band_eV": 0.08, "below_conduction_band_eV": 1.44, "kind": "shallow acceptor"}], "formation_energy_with_fermi_level_at_valence_band_top_eV": {"0": 0.48, "-1": 0.56}, "formation_energy_with_fermi_level_in_mid_gap_eV": -0.2, "growth_for_these_energies": {"favours_the_defect": "most", "chemical_potentials_from_elements_at_0_K_eV": {"Li": -1.84, "Zn": -1.07}, "in_equilibrium_with": ["the phases into which the crystal would decompose, in its place", "elemental Te", "solid ZnSe from the Materials Project", "solid Li₂Se from the Materials Project"]}}, "ground_state": {"method": "r²SCAN+rVV10", "program": "our DFT code", "energy_above_hull_meV_per_atom": 23, "magnetic_order": "none"}, "notes_on_the_results": {"notes": ["Aligned by the mean electrostatic potential, HSE06's valence-band top lies 0.25 eV below r²SCAN+rVV10's, and its conduction-band bottom 0.27 eV above r²SCAN+rVV10's, whose gap is 1.00 eV with the supercell's settings. These values leave out spin–orbit coupling, which narrows the ground state's gap by 0.27 eV. Unless it is said below, a deep level stays put while those edges move, so its depth changes by that edge's shift.", "The level (0/−1) is shallow: no deeper state of its hole was found by a search that began in PBEsol, and a hydrogen-like model with a calculated band mass of 0.57 free-electron masses binds it by roughly 0.081 eV.", "At a charge of −1, it has 4 Se at 2.48 to 2.51 Å, where Zn had 4 Se at 2.47 Å.", "These energies put the crystal 23 meV per atom above its competing phases of other formulas, which is within the functional's error, so it is taken as level with them, which narrows the chemical potentials' range or fixes them.", "With the Fermi level less than 0.96 eV below the conduction-band bottom its energy is below zero, so it would form until it had pushed the Fermi level back."]}, "run_times": {"this_property": ["Our DFT code, r²SCAN single point, 2 runs (8 atoms): 8 s (64 k-points) and 9 s (256 k-points) on 4 vCPUs.", "Our DFT code, r²SCAN single point with band energies, 3 runs (8 atoms): from 7 s (64 k-points, bands at 3 k-points) to 22 s (64 k-points, bands at 48 k-points) on 4 vCPUs, summing to 36 s.", "Our DFT code, HSE06 single point (8 atoms, 100 k-points): 50 s on 16 vCPUs (AMD EPYC).", "Our DFT code, r²SCAN DFPT Γ-point phonons, permittivity and Born charges with their ground state (8 atoms, 128 k-points, 432-point k-mesh for the density and further k-points of its own for the field's response): 63 s on 16 vCPUs (AMD EPYC).", "pydefect, finite-size charge corrections, 7 runs: 2 to 3 s each on 4 vCPUs (AMD EPYC), summing to 17 s.", "Its runs, timed or not, include those on the perfect crystal, and any on an element, but not those behind its hull of competing phases."]}}